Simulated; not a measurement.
{"formula": "Ca2CdNpO6", "space_group": "R3", "property": "relaxed structure and formation energy", "method": {"name": "r²SCAN+U (U = 1 eV on Np)", "program": "dft", "known_error": "On 18 oxides and halides of Np and Pu in our tests, each left out of the fit of its elements' energies, it missed measured formation enthalpies by 0.04 eV per atom on average, but, partly against estimated enthalpies, it put some halides 0.05 to 0.27 too low."}, "notes": ["A learned potential took the relaxation's first steps, and DFT finished it. No distortion of lower symmetry was looked for, except any that an order of spins or orbitals brings, so the crystal may be unstable against one.", "The values with spin–orbit coupling rest on a further run, with no atom moved and the spins started along c. All the others leave it out.", "The hull is built from a list of measured and predicted phases of these elements, in the same method. Most of those were relaxed by a learned potential and then loosely by DFT, which in a few left the potential's cell as it was.", "The energies of the metals with a U, and of O₂, F₂ and Cl₂, each have a shift that is fitted to measured formation enthalpies.", "A label such as Ca1 counts that element's sites, in the structure's order.", "The formation energy is relative to fcc Ca, hcp Cd, Np's fitted energy and O₂'s fitted energy.", "Our list of phases has no other structure of this formula, so none was compared.", "The moments on neptunium are the spins alone, without the orbital moment, which opposes the spin and is usually as large or larger. The real moments on neptunium, and their order, may be quite different, or they may vanish.", "Neptunium has no stable isotope, so this crystal is radioactive.", "Its gap is called direct or indirect in the zone of the magnetic cell, which is twice as large as the crystal's primitive cell and folds its bands.", "The formation energy isn't corrected for spin–orbit coupling.", "In our tests on NpO₂ and PuO₂, the gap in r²SCAN+U was 0.9 to 1.4 eV too narrow (against the measured gaps in McCleskey et al., J. Appl. Phys. 113, 013515, 2013).", "With spin–orbit coupling a gap in r²SCAN+U is usually too narrow, so it needn't be nearer the real one than the gap without.", "r²SCAN+U can choose the wrong magnetic order, or give one to a crystal that really has none."], "caution": "Some of these results are doubtful; see the notes after them.", "structure": {"cell": {"a": 5.775, "c": 14.811}, "sites": [["Ca", "3a", 0, 0, 0], ["Ca", "3a", 0, 0, 0.4922], ["Cd", "3a", 0, 0, 0.2174], ["Np", "3a", 0, 0, 0.7087], ["O", "9b", 0.001, 0.3863, 0.4456], ["O", "9b", 0.0679, 0.6925, 0.2874]], "relaxed_in": "r²SCAN+U (U = 1 eV on Np)", "before_relaxation": {"source": "a calculated one from the Alexandria database", "space_group": "R3", "cell": {"a": 5.822, "c": 15.055}, "sites": [["Ca", "3a", 0, 0, 0], ["Ca", "3a", 0, 0, 0.4917], ["Cd", "3a", 0, 0, 0.2163], ["Np", "3a", 0, 0, 0.7066], ["O", "9b", 0.0032, 0.3857, 0.443], ["O", "9b", 0.0671, 0.69, 0.2861]]}}, "values": {"formation_energy_eV_per_atom": -2.854, "energy_above_hull_meV_per_atom": 31, "band_gap_eV": 2.75, "gap_is_direct": false, "least_direct_gap_eV": 2.86, "density_g_per_cm3": 6.12, "volume_Å3_per_atom": 14.26, "magnetic_order": "antiferromagnetic", "kind_of_order_is_decided_in_this_method": false, "net_moment_μB_per_formula_unit": 0.0, "band_gap_with_spin_orbit_eV": 2.48, "dimensions_of_bonding": 3, "is_polar": true, "nearest_neighbours_Å": {"Np–O": 2.07, "Cd–O": 2.25, "Ca–O": 2.31}, "neighbours": {"Ca1": "6 O (3 at 2.31 and 3 at 2.45 Å)", "Ca2": "6 O (3 at 2.33 and 3 at 2.50 Å) [CaO₆ octahedron, angles 68 to 112°]", "Cd": "6 O (3 at 2.25 and 3 at 2.38 Å) [CdO₆ octahedron, angles 82 to 101°]", "Np": "6 O at 2.07 Å [NpO₆ octahedron, angles 85 to 97°]", "O1": "1 Np at 2.07 Å, 2 Ca at 2.33 and 2.45 Å and 1 Cd at 2.38 Å", "O2": "1 Np at 2.07 Å, 1 Cd at 2.25 Å and 2 Ca at 2.31 and 2.50 Å"}, "shortest_distances_of_other_pairs_Å": {"Ca–Np": 3.21, "Ca–Cd": 3.22}, "lowest_mixture_of_other_formulas": [{"formula": "Ca3NpO6", "space_group": "R-3", "share_of_atoms": 0.5, "formation_energy_eV_per_atom": -3.321, "structure_is_by_analogy": true}, {"formula": "CaNpO4", "space_group": "P2_1/c", "share_of_atoms": 0.3, "formation_energy_eV_per_atom": -3.193, "structure_is_from": "Alexandria"}, {"formula": "CdO", "space_group": "Fm-3m", "share_of_atoms": 0.2, "formation_energy_eV_per_atom": -1.331, "structure_is_from": "the Materials Project"}], "energy_above_that_mixture_meV_per_atom": 31}, "notes_on_the_results": {"notes": ["The lowest orders that were compared lie within 1 meV per magnetic atom of each other, so in this method the crystal would order only below about 10 K, if at all, unless other pairs of spins couple more strongly.", "Through its 6 O, Ca1 shares a face with 1 Cd, edges with 3 Np, and corners with 6 Ca (Ca–O–Ca 117 to 123°) and 3 Cd. Through its 6 O, Ca2 shares a face with 1 Np, edges with 3 Cd, and corners with 6 Ca (Ca–O–Ca 117 to 123°) and 3 Np. Through its 6 O, Cd shares a face with 1 Ca, edges with 3 Ca, and corners with 3 Ca and 6 Np. Through its 6 O, Np shares a face with 1 Ca, edges with 3 Ca, and corners with 3 Ca and 6 Cd.", "The magnetic order is undecided, since the lowest states are too close to rank with confidence.", "The gap depends on the order: in r²SCAN+U and on the same k-points, another state, with a net moment of 1.0 μB per formula unit, has a gap that is 0.22 eV narrower.", "Occupations of the f shells' natural orbitals, out of 1 for each spin, with U = 1 eV on Np: Np, majority 1.00, 0.37 × 3, 0.14, 0.13 × 2 and minority 0.26 × 3, 0.13, 0.12 × 2, 0.00. These 5f orbitals are found without spin–orbit coupling, which would mix them, so the real states are combinations of them.", "The electrons with a U may settle in several states, and this is the lowest that a search found in this cell."]}, "run_times": {"relaxation_and_ground_state": ["The learned potential PET-OMat, first guess at the structure, which DFT may not use (10 atoms): 7 s on 4 vCPUs (AMD EPYC).", "r²SCAN+U single point, 7 runs: from 8 s (10 atoms, 4×4×4 k-mesh, light settings) to 26 s (20 atoms, 32 k-points, spin-polarised, light settings) on 4 vCPUs (Intel Xeon), summing to 2.2 min.", "r²SCAN+U single point, 6 runs (spin-polarised): from 11 s (10 atoms, 4×4×4 k-mesh) to 53 s (20 atoms, 196 k-points) on 16 vCPUs (Intel Xeon), summing to 2.9 min.", "r²SCAN+U search for the lowest filling of the orbitals, 2 runs (16 k-points, spin-polarised, light settings): 17 s (20 atoms) and 50 s (10 atoms) on 4 vCPUs (Intel Xeon).", "r²SCAN+U relaxation (10 atoms, 4×4×4 k-mesh, spin-polarised, 7 steps): 45 s on 16 vCPUs (Intel Xeon).", "r²SCAN+U single point with band energies, 2 runs (20 atoms, 196 k-points, spin-polarised): 55 s (bands at 51 k-points) and 78 s (bands at 25 k-points) on 16 vCPUs.", "r²SCAN+U single point with band energies (20 atoms, 25 k-points, bands at 9 k-points, spin-polarised): 50 s on 4 vCPUs (Intel Xeon).", "r²SCAN+U+SOC single point with band energies, 2 runs (20 atoms, 25 k-points): 79 s (bands at 9 k-points) and 6.5 min (with a search for the band edges over many further k-points) on 16 vCPUs.", "Together these used 3.9 vCPU-hours."]}}